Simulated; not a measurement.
{"formula": "AuAs3", "space_group": "Pmm2", "property": "Mössbauer parameters", "of": {"nucleus": "197Au"}, "method": {"name": "r²SCAN", "program": "dft", "known_error": "Those of linear gold(I) were 11 to 38% too small, and those of square-planar gold(III) up to 1.9 mm/s off, most of all where the measured one is near zero."}, "notes": ["Spin–orbit coupling is left out, which can move the gradients at and beside Au. In our tests it moved some heavy elements' by next to nothing, and Bi's in Bi₂Se₃ by over half."], "structure": {"cell": {"a": 3.667, "b": 5.354, "c": 4.072}, "sites": [["Au", "1a", 0, 0, 0], ["As", "1b", 0, 0.5, 0.0468], ["As", "1c", 0.5, 0, 0.5063], ["As", "1d", 0.5, 0.5, 0.4513]], "relaxed_in": "r²SCAN", "starting_structure": "a calculated one from the Alexandria database"}, "values": {"sites": {"Au": {"isomer_shift_mm_per_s": null, "quadrupole_splitting_mm_per_s": 0.75, "Vzz_1e21_V_per_m2": 7.1, "asymmetry": 0.04, "Vzz_axis": "along a"}}}, "ground_state": {"method": "r²SCAN", "program": "dft", "energy_above_hull_meV_per_atom": 120, "magnetic_order": "none"}, "notes_on_the_results": {"notes": ["The parameters are for atoms at rest. Velocities are for the γ ray of 77.3 keV. The splitting has the sign of eQVzz, for the ground level's tabulated quadrupole moment Q of +547 mb (Stone, IAEA, INDC(NDS)-0833, 2021).", "At Au the isomer shift comes out as +2.14 mm/s.", "At Au, a coarser mesh of k-points changes the quadrupole splitting by 0.04 mm/s.", "By Löwdin's projections in the DFT code, Au's d orbitals hold 9.56 electrons, and dxy + dx²−y² − (dxz + dyz)/2 − dz² is −0.03, with z along the axis of Vzz. These counts move charge from anions to cations, so they compare only between sites with like neighbours, and to about 0.03 electron. A positive imbalance makes Vzz more positive, but uneven p orbitals, which aren't counted, often outweigh it.", "The isomer shift is against a source in Pt, from the density at the nucleus by a straight line that is fitted to the measured shifts of 12 sites. It misses those by nearly a fifth of their range, so the shift isn't given as a value."]}, "run_times": {"this_property": ["r²SCAN single point with electric field gradients (4 atoms, 12,320 k-points): 2.5 min on 4 vCPUs (Intel Xeon).", "r²SCAN single point with electric field gradients on a coarser k-mesh as a check (4 atoms, 4,862 k-points): 2.3 min on 4 vCPUs (Intel Xeon).", "r²SCAN single point (4 atoms, 2,574 k-points): 46 s on 4 vCPUs (AMD EPYC).", "Together these used 22 vCPU-minutes."]}}